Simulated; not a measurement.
{"formula": "CePdCd", "space_group": "P-62m", "property": "plasma frequency and Fermi velocity", "method": {"name": "r²SCAN", "program": "The DFT code and BoltzTraP2 26.3.1", "known_error": "In our tests on 28 metals, its plasma frequencies missed the measured ones by 13% in the median and were mostly too high, most of all in the magnets Fe and FeSn, at 1.7 and 2.6 times the measured."}, "notes": ["BoltzTraP2 interpolated the bands from 2058 irreducible k-points. The sums over the Fermi surface are at 300 K, without spin–orbit coupling. The plasma frequency is Drude's, unscreened. All electrons are taken to have one mean free path λ, which isn't calculated. Correlations that make electrons heavier are left out.", "These are the figures of the magnetic order that is given, and can change much with that order.", "Where Ce's 4f states lie at the Fermi level, their correlation can make the real velocity and plasma frequency far lower.", "The remaining notes are on the crystal's structure and ground state.", "r²SCAN leaves the 4f electron of trivalent Ce at the Fermi level, which can make an insulator a metal. A partly filled 4f shell has several states in r²SCAN, and a calculation can end in one that is up to 0.1 eV per atom above the lowest.", "r²SCAN can give a metal moments that are too large, or that the real one lacks, and can choose the wrong order."], "caution": "The crystal's structure or ground state is in some doubt; see the notes after the results.", "values": {"plasma_frequency_eV": 3.05, "rms_fermi_velocity_1e5_m_per_s": 3.07, "resistivity_times_mean_free_path_1e-16_ohm_m2": 17.9, "lowest_plasma_frequency_eV": 2.75, "highest_plasma_frequency_eV": 3.57, "resistivity_times_mean_free_path_along_best_axis_1e-16_ohm_m2": 12.3, "resistivity_times_mean_free_path_along_worst_axis_1e-16_ohm_m2": 23.1, "spin_polarisation_of_current_percent": -16}, "structure": {"cell": {"a": 7.72, "c": 4.055}, "sites": [["Ce", "3f", 0.4099, 0, 0], ["Pd", "1a", 0, 0, 0], ["Pd", "2d", "1/3", "2/3", 0.5], ["Cd", "3g", 0.7522, 0, 0.5]], "relaxed_in": "r²SCAN", "starting_structure": "a calculated one from the Materials Project"}, "ground_state": {"method": "r²SCAN", "program": "dft", "energy_above_hull_meV_per_atom": 0, "magnetic_order": "ferromagnetic", "kind_of_order_is_decided_in_this_method": false}, "notes_on_the_results": {"notes": ["The plasma frequency is 2.75 eV in the ab plane and 3.57 along c, with a root mean square of 3.05.", "The resistivity times λ is 23.1 × 10⁻¹⁶ Ω m² in the ab plane and 12.3 along c, with a harmonic mean of 17.9.", "The mean plasma frequency is 1.97 eV for the majority spin and 2.32 eV for the minority spin, which add in squares. In these sums the two spins have 0.51 and 0.37 states per eV and atom, with root-mean-square velocities of 2.60 and 3.62 × 10⁵ m/s. With one relaxation time, the current's spin polarisation is 16%, in favour of the minority spin.", "The remaining notes are on the crystal's structure and ground state.", "The magnetic order is undecided, since the lowest states are too close to rank with confidence."]}, "run_times": {"this_property": ["r²SCAN single point with band energies, 11 runs (9 atoms, 448 k-points, spin-polarised): from 17 min (bands at 320 k-points) to 22 min (bands at 515 k-points) on 16 vCPUs (AMD EPYC), summing to 3.4 h.", "BoltzTraP2, band interpolation and Boltzmann transport, 4 runs (9 atoms, 17 bands): from 8 s (104 irreducible k-points) to 23 s (2,058 irreducible k-points) on 4 vCPUs (Intel Xeon), summing to 54 s.", "Together these used 55 vCPU-hours."]}}